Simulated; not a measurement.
{"formula": "K2Mg(SO4)2·6H2O", "space_group": "P2_1/c", "property": "a calculation that gave no result", "of": {"calculation": "Bader's analysis"}, "method": {"name": "Bader's analysis, for the crystal as relaxed in r²SCAN", "program": "dft"}, "notes": ["The remaining notes are on the crystal's structure and ground state.", "The gap in r²SCAN is typically 20 to 30% too narrow, by our tests."], "structure": {"cell": {"a": 6.131, "b": 12.131, "c": 9.009, "beta": 104.36}, "sites": [["K", "4e", 0.3408, 0.1582, 0.6329], ["Mg", "2a", 0, 0, 0], ["H", "4e", 0.0048, 0.6914, 0.6426], ["H", "4e", 0.0751, 0.6014, 0.7694], ["H", "4e", 0.0906, 0.1235, 0.2519], ["H", "4e", 0.3217, 0.0859, 0.2218], ["H", "4e", 0.3362, 0.6453, 0.5261], ["H", "4e", 0.342, 0.5605, 0.3959], ["S", "4e", 0.2791, 0.6337, 0.088], ["O", "4e", 0.0289, 0.1157, 0.8314], ["O", "4e", 0.0554, 0.6708, 0.1058], ["O", "4e", 0.1676, 0.1086, 0.1711], ["O", "4e", 0.2536, 0.5757, 0.9407], ["O", "4e", 0.296, 0.5694, 0.4918], ["O", "4e", 0.3841, 0.5573, 0.2146], ["O", "4e", 0.4305, 0.7303, 0.0951]], "relaxed_in": "r²SCAN", "starting_structure": "a measured one from the Crystallography Open Database"}, "ground_state": {"method": "r²SCAN", "program": "dft", "energy_above_hull_meV_per_atom": 0, "magnetic_order": "none"}, "notes_on_the_results": {"notes": ["The DFT code has no result, since this run didn't finish."]}, "run_times": {"this_calculation": ["r²SCAN single point with Bader charges, stopped by an error, 3 runs (62 atoms, 60 k-points): 29 to 31 min each on 16 vCPUs (AMD EPYC), summing to 90 min."]}}